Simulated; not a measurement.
{"formula": "MgH2", "space_group": "P4_2/mnm", "property": "infrared spectrum", "method": {"name": "r²SCAN, from the harmonic vibrations at Γ and the Born charges", "program": "dft", "known_error": "In our tests of r²SCAN on 200 measured infrared and Raman lines of 41 crystals, half of the frequencies were within 1.6% and nine in ten within 7%, soft ones worst, but no intensity was compared with a measurement."}, "notes": ["By symmetry, the optical modes are A1g + B1g + B2g + Eg, seen in Raman spectra alone; A2u + 3Eu, seen in infrared spectra alone; and A2g + 2B1u, seen in neither.", "Only a few kinds of bond are examined in naming a mode's motion, so it may also stretch others.", "The lines are at their harmonic, transverse frequencies. Stability away from Γ wasn't calculated. Intensities are areas, averaged over directions and for a mole of the formula as it's written. A relative one has the largest as 100, and is null where symmetry forbids the line. Brackets give the direction of the field that is absorbed. Only the main shares of the kinetic energy are given.", "The remaining notes are on the crystal's structure and ground state.", "The gap in r²SCAN is typically 20 to 30% too narrow, by our tests."], "caution": "Some of these results are doubtful; see the notes after them.", "values": {"infrared_active_lines": 4, "strongest_line_cm-1": 564, "its_intensity_km_per_mol": 2059, "total_intensity_km_per_mol": 5717, "highest_polar_longitudinal_frequency_cm-1": 1427, "lines": [{"frequency_cm-1": 197, "symmetry": "B1u", "relative_intensity": null, "raman_active": false, "kinetic_energy": "Mg 98%"}, {"frequency_cm-1": 308, "symmetry": "Eu (⊥ c)", "relative_intensity": 0, "raman_active": false, "kinetic_energy": "Mg 99%"}, {"frequency_cm-1": 314, "symmetry": "B1g", "relative_intensity": null, "raman_active": true, "kinetic_energy": "H 100%"}, {"frequency_cm-1": 564, "symmetry": "Eu (⊥ c)", "relative_intensity": 100, "raman_active": false, "kinetic_energy": "H 93%"}, {"frequency_cm-1": 838, "symmetry": "A2g", "relative_intensity": null, "raman_active": false, "kinetic_energy": "H 100%"}, {"frequency_cm-1": 892, "symmetry": "A2u (∥ c)", "relative_intensity": 96, "raman_active": false, "kinetic_energy": "H 92%", "motion": "stretches Mg–H"}, {"frequency_cm-1": 1008, "symmetry": "Eg", "relative_intensity": null, "raman_active": true, "kinetic_energy": "H 100%", "motion": "stretches Mg–H"}, {"frequency_cm-1": 1155, "symmetry": "B1u", "relative_intensity": null, "raman_active": false, "kinetic_energy": "H 98%", "motion": "stretches Mg–H"}, {"frequency_cm-1": 1224, "symmetry": "Eu (⊥ c)", "relative_intensity": 82, "raman_active": false, "kinetic_energy": "H 98%", "motion": "stretches Mg–H"}, {"frequency_cm-1": 1326, "symmetry": "A1g", "relative_intensity": null, "raman_active": true, "kinetic_energy": "H 100%", "motion": "stretches Mg–H"}, {"frequency_cm-1": 1517, "symmetry": "B2g", "relative_intensity": null, "raman_active": true, "kinetic_energy": "H 100%", "motion": "stretches Mg–H"}]}, "structure": {"cell": {"a": 4.485, "c": 2.996}, "sites": [["Mg", "2a", 0, 0, 0], ["H", "4f", 0.3047, 0.3047, 0]], "relaxed_in": "r²SCAN", "starting_structure": "a measured one from the Crystallography Open Database"}, "ground_state": {"method": "r²SCAN", "program": "dft", "energy_above_hull_meV_per_atom": 0, "magnetic_order": "none"}, "notes_on_the_results": {"notes": ["The second strongest line, at 892 cm⁻¹, is 96% as strong as the strongest, so a small error could make them change places.", "The Born charges, as means over directions and each element's atoms, are 1.88 for Mg and −0.94 for H."]}, "run_times": {"this_property": ["r²SCAN DFPT Γ-point phonons, permittivity and Born charges with their ground state (6 atoms, 144 k-points, further k-points of its own for the field's response): 16 s on 4 vCPUs (AMD EPYC)."]}}